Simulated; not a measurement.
{"formula": "ScSnMoO6", "space_group": "P4_2nm", "property": "electric field gradients and quadrupole couplings", "method": {"name": "r²SCAN+U (U = 2.7 eV on Mo)", "program": "dft", "known_error": "In our tests on 74 crystals, none a known magnet or with a U, 83 quadrupole couplings lay typically 10% from the measured ones, but small ones can be far off, and in four salts with nearly degenerate d orbitals Fe's Mössbauer splittings were mostly 1.6 to 3 times too large."}, "notes": ["The gradients are for atoms at rest. Vzz is the tensor's principal value of largest size. A coupling is the size of eQVzz/h, for the isotope's tabulated quadrupole moment Q (Stone, IAEA, INDC(NDS)-0833, 2021). A site's number counts its element's sites in the structure's order.", "Spin–orbit coupling is left out, which can move the gradients at and beside Sn. In our tests it moved some heavy elements' by next to nothing, and Bi's in Bi₂Se₃ by over half.", "The gradients are those of the magnetic state, whose order, uneven filling of the orbitals or slight distortion can give a site a gradient or an asymmetry that the structure's symmetry forbids. Where it makes a site's atoms differ, the largest is given. An NQR line leaves out the hyperfine field of that order, which would split it.", "The remaining notes are on the crystal's structure and ground state.", "The gap in r²SCAN+U may be too narrow, but a U on Mo or W can also open a gap in a crystal that is really a metal.", "r²SCAN+U can choose the wrong magnetic order, or give one to a crystal that really has none.", "A U can give moments to a compound with one d electron that really has none, as it does the metal SrVO₃, and VO₂, whose ions really pair."], "caution": "The crystal's structure or ground state is in some doubt; see the notes after the results.", "values": {"sites": {"Sc": {"Vzz_1e21_V_per_m2": 3.36, "asymmetry": 0.68, "Vzz_axis": "at right angles to c", "isotope": "45Sc", "quadrupole_coupling_size_MHz": 17.9, "highest_NQR_line_MHz": 3.64}, "Sn": {"Vzz_1e21_V_per_m2": 7.36, "asymmetry": 0.56}, "Mo": {"Vzz_1e21_V_per_m2": 7.96, "asymmetry": 0.77, "isotope": "95Mo", "quadrupole_coupling_size_MHz": 4.23, "highest_NQR_line_MHz": 1.16}, "O1": {"Vzz_1e21_V_per_m2": 4.6, "asymmetry": 0.49, "isotope": "17O", "quadrupole_coupling_size_MHz": 2.85, "highest_NQR_line_MHz": 0.819}, "O2": {"Vzz_1e21_V_per_m2": 6.45, "asymmetry": 0.42, "isotope": "17O", "quadrupole_coupling_size_MHz": 3.99, "highest_NQR_line_MHz": 1.16}, "O3": {"Vzz_1e21_V_per_m2": 5.09, "asymmetry": 0.61, "isotope": "17O", "quadrupole_coupling_size_MHz": 3.15, "highest_NQR_line_MHz": 0.889}}}, "structure": {"cell": {"a": 4.71, "c": 9.556}, "sites": [["Sc", "2a", 0, 0, 0], ["Sn", "2a", 0, 0, 0.3368], ["Mo", "2a", 0, 0, 0.6691], ["O", "4c", 0.1894, 0.1894, 0.5093], ["O", "4c", 0.1943, 0.1943, 0.8312], ["O", "4c", 0.2106, 0.2106, 0.1744]], "relaxed_in": "r²SCAN+U (U = 2.7 eV on Mo)", "starting_structure": "a calculated one from the Alexandria database"}, "ground_state": {"method": "r²SCAN+U", "program": "dft", "energy_above_hull_meV_per_atom": 28, "magnetic_order": "antiferromagnetic"}, "notes_on_the_results": {"notes": ["The remaining notes are on the crystal's structure and ground state.", "The electrons with a U may settle in several states, and this is the lowest that a search found in this cell."]}, "run_times": {"this_property": ["r²SCAN+U single point with electric field gradients (18 atoms, 192 k-points, spin-polarised): 29 s on 16 vCPUs (AMD EPYC)."]}}